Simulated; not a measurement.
{"formula": "FeON", "space_group": "I4/mmm", "property": "lattice thermal conductivity", "of": {"temperature_K": 600}, "method": {"name": "the phonons' Boltzmann equation with three-phonon, four-phonon and isotope scattering but none by spins, and wave-like tunnelling between branches, on forces from r²SCAN", "program": "The DFT code, phono3py 4.13 and FourPhonon 1.3, with our own scripts for the force constants", "known_error": "In our tests near 300 K, some in PBEsol, crystals that were too anharmonic for this method or had imaginary modes came out at 0.3 to 4 times the measured value."}, "notes": ["The crystal is taken as perfectly ordered, and any mixing of its elements on one kind of site, as in a solid solution, would usually lower the conductivity, and greatly if their masses differ widely.", "Wavevectors q are in the reciprocal axes of the conventional cell.", "The remaining notes are on the crystal's structure and ground state.", "r²SCAN can choose the wrong magnetic order, or give one to a crystal that really has none."], "caution": "Some of these results are doubtful; see the notes after them.", "values": {"conductivity_W_per_m_K": null}, "structure": {"cell": {"a": 2.929, "c": 14.755}, "sites": [["Fe", "4e", 0, 0, 0.1663], ["O", "4e", 0, 0, 0.3119], ["N", "4e", 0, 0, 0.0387]], "relaxed_in": "r²SCAN", "starting_structure": "a calculated one from the Alexandria database"}, "ground_state": {"method": "r²SCAN", "program": "dft", "energy_above_hull_meV_per_atom": 151, "magnetic_order": "antiferromagnetic"}, "notes_on_the_results": {"notes": ["Those differ slightly, which adds to the error of any difference between the runs, and can by itself fail a check.", "The conductivity isn't settled, since the calculation gives its phonons a mean width of 13.0% of their frequencies, which is too wide for the method, whose limit is 8%. That width may be the method's error, since the crystal has stiff bonds, with phonons up to 2002 cm⁻¹, and where such bonds swing, as in a molecular ion, this method can overstate four-phonon scattering. Without four-phonon scattering, whose calculated rates are unsure once they are so high, the mean width would be 6.0%. The fitted force constants give no imaginary phonon.", "The solution itself came to 4.10 W/(m K), as a mean over directions. That and the figures below may be far off, and count as no values. In our tests, crystals that were too anharmonic mostly came out at 0.4 to 0.9 times their measured conductivities, but CuI at 4 times. The force constants were fitted to the forces in 54 randomly displaced supercells, without the long-range forces of Born charges, which couldn't be calculated.", "By direction, the solution came to 4.41 W/(m K) in the plane of a and b, and 3.49 along c.", "The forces are those of the antiferromagnetic state that was calculated, at 0 K. Its spins then have less symmetry than the crystal, so the fit averages the force constants over their domains, and misses the harmonic forces by 5.5%. Heat that the spins carry is left out, and so is their scattering of phonons. That scattering would lower the lattice's part, above all where the spins are disordered. In our test at 300 K, MnF₂, MnO and MnTe, and NiO and Fe₂O₃ with a U, came out at 0.7 to 1.4 times their measured conductivities, but Cr₂O₃ at 3.4 times.", "The heat capacity is 3.58 MJ/(m³ K). In displacements as large as classical thermal motion's, the cubic forces are 26% of the harmonic ones. The strongest bonds set that figure, which says little of a loosely held atom. Over all the modes, most of which carry little heat, the phonons' widths are on average 13.0% of their frequencies, and would be 6.0% without four-phonon scattering. Four-phonon collisions make 23% of the scattering of those that carry the heat.", "Half of the heat is carried by phonons below 118 cm⁻¹, and nine tenths below 250, in a spectrum that reaches 2002 and whose widest gap runs from 544 to 1884. Half is carried by free paths of over 4.0 nm, in modes that hold 2.5% of the heat capacity. Half is carried by phonons that are faster than 3.3 km/s, and half by those that live longer than 1.1 ps. These medians follow whichever modes still carry the heat, so more scattering can raise them.", "By frequency, in steps of 50 cm⁻¹ from zero, the shares of the heat are 18, 26, 17, 19, 10 and 5%, with 5% above 300. By branch, counted from the lowest at each wavevector, the first 6 carry 22, 23, 18, 10, 8 and 5%, and the other 12 together 15%.", "These are the 8 modes with the largest shares of the heat on this mesh of 2,166 wavevectors, each with its number of equivalent wavevectors, its frequency, speed and lifetime, and their joint share: branch 3 at q = (1/19, 0, 0), ×4, 46 cm⁻¹, 7.5 km/s, 9.4 ps, 3.2%; branch 3 at q = (1/19, 0, 1/3), ×8, 76 cm⁻¹, 8.3 km/s, 2.4 ps, 2.1%; branch 1 at q = (1/19, 0, 0), ×4, 16 cm⁻¹, 2.8 km/s, 40 ps, 1.9%; branch 1 at q = (1/19, 1/19, 0), ×4, 23 cm⁻¹, 3.0 km/s, 40 ps, 1.9%; branch 2 at q = (1/19, 0, 1/3), ×8, 44 cm⁻¹, 5.3 km/s, 4.9 ps, 1.7%; branch 2 at q = (1/19, 1/19, 0), ×4, 45 cm⁻¹, 5.1 km/s, 12 ps, 1.6%; branch 1 at q = (2/19, 1/19, 0), ×8, 39 cm⁻¹, 3.3 km/s, 14 ps, 1.4%; branch 3 at q = (1/19, 1/19, 1/3), ×8, 80 cm⁻¹, 7.6 km/s, 2.3 ps, 1.4%. The modes nearest Γ also stand for the longer waves that the mesh misses, so their shares, and those of the lowest frequencies, depend on the mesh. The four-phonon rates are sampled at random, so the lifetime and share of a mode that is scattered mostly that way can be far off.", "It would be the same with one isotope of each element, and 1% lower by relaxation times, which treat every collision as resisting the flow. Tunnelling between modes gives 19% of it, or 0.79 W/(m K), which is left out of the shares of the heat above. Our own correction for the longest sound waves, which phono3py's mesh samples poorly, gives 6% of the conductivity. In grains of 100 nm, whose walls scatter every phonon, it is 3.71 W/(m K), or 90% as much. That includes 0.79 W/(m K) of tunnelling, which was calculated again with the walls' scattering added to the modes' widths. Of the heat in those grains, tunnelling aside, half is carried below 134 cm⁻¹ and nine tenths below 256, and the lowest three branches carry 58%. With tunnelling, the conductivity within such a grain is 3.93 W/(m K) along a, 3.93 along b and 3.27 along c. Tunnelling isn't calculated again for the mean value with one isotope of each element, but is held at 0.79 W/(m K). No value is given without four-phonon scattering, since it came out over three times as high or unphysical, as can happen where a mode has almost no three-phonon decay on the mesh.", "By the fitted force constants, the lowest optical mode at Γ is 119 cm⁻¹, moving the atoms mostly perpendicular to c, with 96% of its kinetic energy on Fe; and the lowest mode of the waves that double the cell, at the zone-boundary point q = (0, 0, 1), is 43 cm⁻¹, moving the atoms mostly perpendicular to c, with 80% of its kinetic energy on Fe and 18% on O. A mode can be low because its atoms are heavy, so these shares needn't show which atom is held most loosely.", "At 600 K its phonons are strongly damped. Heat then also shifts their frequencies, which is left out, and can change the value by a third or more. The widths and the four-phonon share may be too high, and the conductivity too low, since the crystal has stiff bonds, with phonons up to 2002 cm⁻¹, and where such bonds swing, as in a molecular ion, this method can overstate four-phonon scattering.", "A separate calculation of its harmonic spectrum, by frozen waves, found no imaginary mode at its own wavevectors.", "The remaining notes are on the crystal's structure and ground state.", "The crystal's relaxation began in space group Fmmm with 6 atoms in the primitive cell, and ended within 0.03 Å of the higher symmetry of space group I4/mmm.", "In its magnetic order, a distortion strains the crystal by up to 0.5% and shifts atoms by up to 0.01 Å, which is averaged out in the structure that is given.", "Without a U, the gap in r²SCAN of a compound with moments on an open d shell can be several times too narrow."]}, "run_times": {"this_property": ["Drawing of randomly displaced supercells: 1 s on 4 vCPUs (AMD EPYC).", "r²SCAN single point, 58 runs (spin-polarised): from 23 s (36 atoms, 36 k-points) to 5.6 min (60 atoms, 80 k-points) on 16 vCPUs, summing to 90 min.", "PBEsol+U single point, 9 runs (12 atoms, spin-polarised): from 12 s to 40 s (both of those: 84 k-points) on 4 vCPUs (Intel Xeon), summing to 3.9 min.", "PBEsol+U single point (12 atoms, 384 k-points, spin-polarised): 52 s on 16 vCPUs (Intel Xeon).", "PBEsol+U search for the lowest filling of the orbitals, 3 runs (12 atoms, 20 k-points, spin-polarised, light settings): 14 to 37 s each on 4 vCPUs (Intel Xeon), summing to 85 s.", "PBEsol+U single point (12 atoms, 84 k-points, spin-polarised): 80 s on 4 vCPUs (Intel Xeon).", "PBEsol+U single point (12 atoms, 84 k-points, spin-polarised): 1.9 min on 16 vCPUs (Intel Xeon).", "PBEsol+U relaxation, 3 runs (12 atoms, spin-polarised): from 19 s (150 k-points, 2 steps) to 65 s (160 k-points, 18 steps) on 16 vCPUs (Intel Xeon), summing to 2.2 min.", "PBEsol+U single point with band energies, 2 runs (12 atoms, 336 k-points, spin-polarised): 13 s (bands at 37 k-points) and 57 s (bands at 467 k-points) on 16 vCPUs.", "PBEsol+U DFPT permittivity and Born charges with their ground state (12 atoms, 336 k-points, further k-points of its own for the field's response, spin-polarised): 4.0 min on 16 vCPUs (Intel Xeon).", "phono3py and FourPhonon, phonon Boltzmann transport with three-phonon scattering and randomly sampled four-phonon processes, after a fit of force constants to given forces (6 atoms, 2,166 three-phonon q-points): 2.4 min on 16 vCPUs (Intel Xeon).", "Together these used 28 vCPU-hours."]}}